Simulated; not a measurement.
{"formula": "Y3Ag2In3", "space_group": "P-62m", "property": "electric field gradients and quadrupole couplings", "method": {"name": "r²SCAN", "program": "dft", "known_error": "In our tests on 74 crystals, 83 quadrupole couplings of various elements lay typically 10% from the measured ones, and within 25% four times in five, though small ones can be far off."}, "notes": ["The gradients are for atoms at rest. Vzz is the tensor's principal value of largest size. A coupling is the size of eQVzz/h, for the isotope's tabulated quadrupole moment Q (Stone, IAEA, INDC(NDS)-0833, 2021).", "Spin–orbit coupling is left out, which can move the gradients at and beside In. In our tests it moved some heavy elements' by next to nothing, and Bi's in Bi₂Se₃ by over half."], "caution": "Some of these results are doubtful; see the notes after them.", "values": {"sites": {"Y": {"Vzz_1e21_V_per_m2": -4.04, "asymmetry": 0.87}, "Ag": {"Vzz_1e21_V_per_m2": 2.69, "asymmetry": 0.0}, "In": {"Vzz_1e21_V_per_m2": -10.0, "asymmetry": 0.12, "Vzz_axis": "at right angles to c", "isotope": "115In", "quadrupole_coupling_size_MHz": 187, "highest_NQR_line_MHz": 31.2}}}, "structure": {"cell": {"a": 7.705, "c": 3.827}, "sites": [["Y", "3f", 0.4032, 0, 0], ["Ag", "2d", "1/3", "2/3", 0.5], ["In", "3g", 0.7623, 0, 0.5]], "relaxed_in": "r²SCAN", "starting_structure": "a calculated one from the Alexandria database"}, "ground_state": {"method": "r²SCAN", "program": "dft", "energy_above_hull_meV_per_atom": 45, "magnetic_order": "none"}, "notes_on_the_results": {"notes": ["Among the atoms of In, Vzz lies along 3 different directions.", "By Löwdin's projections, In's p orbital along the axis of Vzz holds 0.94 electrons, and the two across it 0.75 each on average. These counts move charge from anions to cations, so they compare only between sites with like neighbours, and to about 0.03 electron. In our tests an imbalance of under 0.2 electron followed the gradient poorly.", "At Y and Ag, a coarser mesh of k-points may change the gradient by up to a quarter, or by 0.04 × 10²¹ V/m² where it is small.", "Where the asymmetry is near 1, Vzz's sign and axis say little."]}, "run_times": {"this_property": ["r²SCAN single point with electric field gradients (8 atoms, 2,541 k-points): 18 s on 16 vCPUs (AMD EPYC).", "r²SCAN single point with electric field gradients (8 atoms, 1,377 k-points): 37 s on 4 vCPUs (AMD EPYC).", "r²SCAN single point (8 atoms, 637 k-points): 38 s on 4 vCPUs (Intel Xeon).", "Together these used 9.8 vCPU-minutes."]}}